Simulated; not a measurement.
{"formula": "LaPdPtSi", "space_group": "P4/nmm", "property": "relaxed structure and formation energy", "method": {"name": "r²SCAN", "program": "our DFT code", "known_error": "On alloys and other crystals with few anions or none in our tests, it missed measured formation enthalpies by 0.05 eV per atom and volumes by 1.5% on average. Its competing phases and elements may have used any of our builds. Put on one zero, their energies agreed within 0.13 meV per atom in nine of ten, but about one magnetic run in fifty ended in another state."}, "notes": ["A learned potential took the relaxation's first steps, and DFT finished it. No distortion of lower symmetry was looked for, except any that an order of spins or orbitals brings, so the crystal may be unstable against one.", "The values with spin–orbit coupling rest on a further run, with no atom moved. All the others leave it out. In our tests on six compounds, our DFT code and VASP differed by 0.01 eV per atom on average in the coupling's effect on the formation energy.", "The hull is built from a list of measured and predicted phases of these elements, in the same method. Most of those were relaxed by a learned potential and then loosely by DFT, which in a few left the potential's cell as it was.", "In our tests the cohesive energies of 22 transition metals missed by 0.4 eV per atom on average, and a compound carries its elements' errors in proportion.", "The states at the Fermi level are averaged over about 0.1 eV.", "The formation energy is relative to double hcp La, fcc Pd (ferromagnetic in r²SCAN, unlike the real metal; the moments lower that metal by about 10 meV per Pd atom), fcc Pt and diamond Si.", "Our list of phases has no other structure of this formula, so none was compared."], "structure": {"origin_choice": 2, "cell": {"a": 4.117, "c": 9.682}, "sites": [["La", "2c", 0.25, 0.25, 0.2886], ["Pd", "2a", 0.75, 0.25, 0], ["Pt", "2c", 0.25, 0.25, 0.6174], ["Si", "2c", 0.25, 0.25, 0.8651]], "relaxed_in": "r²SCAN", "before_relaxation": {"source": "a calculated one from the Alexandria database", "space_group": "P4/nmm", "origin_choice": 2, "cell": {"a": 4.12, "c": 9.716}, "sites": [["La", "2c", 0.25, 0.25, 0.2871], ["Pd", "2a", 0.75, 0.25, 0], ["Pt", "2c", 0.25, 0.25, 0.6141], ["Si", "2c", 0.25, 0.25, 0.8626]]}}, "values": {"formation_energy_eV_per_atom": -1.001, "energy_above_hull_meV_per_atom": 105, "cohesive_energy_eV_per_atom": 5.6, "band_gap_eV": 0.0, "states_at_fermi_level_per_eV_per_atom": 0.48, "unenhanced_sommerfeld_coefficient_mJ_per_K2_per_mol_of_atoms": 1.12, "density_g_per_cm3": 9.48, "volume_Å3_per_atom": 20.51, "magnetic_order": "none", "formation_energy_with_spin_orbit_eV_per_atom": -0.974, "band_gap_with_spin_orbit_eV": 0.0, "states_at_fermi_level_with_spin_orbit_per_eV_per_atom": 0.48, "dimensions_of_bonding": 3, "is_polar": false, "nearest_neighbours_Å": {"Pt–Si": 2.4, "Pd–Si": 2.44, "La–Pt": 3.05}, "neighbours": {"La": "5 Pt (4 at 3.05 and 1 at 3.18 Å), 4 Si at 3.27 Å and 4 Pd at 3.47 Å", "Pd": "4 Si at 2.44 Å, 4 Pd at 2.91 Å and 4 La at 3.47 Å", "Pt": "1 Si at 2.40 Å and 5 La (4 at 3.05 and 1 at 3.18 Å)", "Si": "1 Pt at 2.40 Å, 4 Pd at 2.44 Å and 4 La at 3.27 Å"}, "shortest_distances_of_other_pairs_Å": {"Pt–Pt": 3.69, "Si–Si": 3.91}, "lowest_mixture_of_other_formulas": [{"formula": "La2Pd6Si", "space_group": "R-3m", "share_of_atoms": 0.346, "formation_energy_eV_per_atom": -0.899, "structure_is_by_analogy": true}, {"formula": "LaPtSi", "space_group": "I4_1md", "share_of_atoms": 0.231, "formation_energy_eV_per_atom": -1.249, "structure_is_from": "the Materials Project"}, {"formula": "LaPt2Si", "space_group": "Cmcm", "share_of_atoms": 0.231, "formation_energy_eV_per_atom": -1.232, "structure_is_from": "OQMD"}, {"formula": "La2PdPt3Si4", "space_group": "P-4m2", "share_of_atoms": 0.192, "formation_energy_eV_per_atom": -1.155, "structure_is_from": "Alexandria"}], "energy_above_that_mixture_meV_per_atom": 105}, "notes_on_the_results": {"notes": ["No lower state came from starting with parallel or opposed spins."]}, "run_times": {"relaxation_and_ground_state": ["The learned potential PET-MAD, first guess at the structure, which DFT may not use (8 atoms): 13 s on 4 vCPUs (AMD EPYC).", "Our DFT code, r²SCAN single point, 10 runs: from 9 s (8 atoms, 196 k-points, light settings) to 31 s (16 atoms, 98 k-points, spin-polarised, light settings) on 4 vCPUs (Intel Xeon), summing to 2.7 min.", "Our DFT code, r²SCAN single point, 2 runs (16 atoms, spin-polarised, light settings): 7 s (100 k-points) and 26 s (108 k-points) on 16 vCPUs.", "Our DFT code, r²SCAN relaxation (8 atoms, 256 k-points, 5 steps): 28 s on 4 vCPUs (Intel Xeon).", "Our DFT code, r²SCAN relaxation (8 atoms, 576 k-points, 5 steps): 17 s on 16 vCPUs (Intel Xeon).", "Our DFT code, r²SCAN single point with band energies (8 atoms, 256 k-points, bands at 144 k-points): 24 s on 4 vCPUs (Intel Xeon).", "Our DFT code, r²SCAN single point with density of states (8 atoms, 147 k-points, 1,176-point k-mesh for the density of states): 16 s on 4 vCPUs (Intel Xeon).", "Our DFT code, r²SCAN+SOC single point with density of states (8 atoms, 147 k-points, 1,176-point k-mesh for the density of states): 12 s on 16 vCPUs (AMD EPYC).", "Together these used 33 vCPU-minutes."]}}